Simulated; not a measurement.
{"formula": "Y3Au2Ga4", "space_group": "C2/m", "property": "Mössbauer parameters", "of": {"nucleus": "197Au"}, "method": {"name": "r²SCAN", "program": "dft", "known_error": "Those of linear gold(I) were 11 to 38% too small, and those of square-planar gold(III) up to 1.9 mm/s off, most of all where the measured one is near zero."}, "notes": ["Spin–orbit coupling is left out, which can move the gradients at and beside Au. In our tests it moved some heavy elements' by next to nothing, and Bi's in Bi₂Se₃ by over half.", "The line was fitted to shifts from −1.47 to +2.45 mm/s, so one outside that range may be further off."], "values": {"sites": {"Au": {"isomer_shift_mm_per_s": null, "quadrupole_splitting_mm_per_s": 3.96, "Vzz_1e21_V_per_m2": 37.2, "asymmetry": 0.18, "Vzz_axis": "at 88° to its shortest bond (to Ga)"}}}, "structure": {"cell": {"a": 10.651, "b": 4.46, "c": 8.423, "beta": 111.62}, "sites": [["Y", "2a", 0, 0, 0], ["Y", "4i", 0.3268, 0, 0.3446], ["Au", "4i", 0.3975, 0, 0.7282], ["Ga", "4i", 0.0267, 0, 0.3644], ["Ga", "4i", 0.2587, 0, 0.9243]], "relaxed_in": "r²SCAN", "starting_structure": "a calculated one from the Alexandria database"}, "ground_state": {"method": "r²SCAN", "program": "dft", "energy_above_hull_meV_per_atom": 24, "magnetic_order": "none"}, "notes_on_the_results": {"notes": ["The parameters are for atoms at rest. Velocities are for the γ ray of 77.3 keV. The splitting has the sign of eQVzz, for the ground level's tabulated quadrupole moment Q of +547 mb (Stone, IAEA, INDC(NDS)-0833, 2021).", "At Au the isomer shift comes out as +4.57 mm/s.", "By Löwdin's projections in the DFT code, Au's d orbitals hold 9.53 electrons, and dxy + dx²−y² − (dxz + dyz)/2 − dz² is −0.06, with z along the axis of Vzz. These counts move charge from anions to cations, so they compare only between sites with like neighbours, and to about 0.03 electron. A positive imbalance makes Vzz more positive, but uneven p orbitals, which aren't counted, often outweigh it.", "The isomer shift is against a source in Pt, from the density at the nucleus by a straight line that is fitted to the measured shifts of 12 sites. It misses those by nearly a fifth of their range, so the shift isn't given as a value."]}, "run_times": {"this_property": ["r²SCAN single point with electric field gradients (9 atoms, 2,268 k-points): 44 s on 16 vCPUs (Intel Xeon).", "r²SCAN single point with electric field gradients on a coarser k-mesh as a check (9 atoms, 960 k-points): 2.5 min on 4 vCPUs (Intel Xeon).", "r²SCAN single point (9 atoms, 480 k-points): 16 s on 16 vCPUs (AMD EPYC).", "Together these used 26 vCPU-minutes."]}}